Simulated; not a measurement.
{"formula": "Ti2RuPt", "space_group": "P4/mmm", "property": "plasma frequency and Fermi velocity", "method": {"name": "r²SCAN", "program": "The DFT code and BoltzTraP2 26.3.1", "known_error": "In our tests on 28 metals, its plasma frequencies missed the measured ones by 13% in the median and were mostly too high, most of all in the magnets Fe and FeSn, at 1.7 and 2.6 times the measured."}, "notes": ["BoltzTraP2 interpolated the bands from 312 irreducible k-points. The sums over the Fermi surface are at 300 K, without spin–orbit coupling. The plasma frequency is Drude's, unscreened. All electrons are taken to have one mean free path λ, which isn't calculated. Correlations that make electrons heavier are left out."], "structure": {"cell": {"a": 3.178, "c": 5.953}, "sites": [["Ti", "2g", 0, 0, 0.2443], ["Ru", "1c", 0.5, 0.5, 0], ["Pt", "1d", 0.5, 0.5, 0.5]], "relaxed_in": "r²SCAN", "starting_structure": "a calculated one from the Alexandria database"}, "values": {"plasma_frequency_eV": 4.84, "rms_fermi_velocity_1e5_m_per_s": 3.6, "resistivity_times_mean_free_path_1e-16_ohm_m2": 8.27, "lowest_plasma_frequency_eV": 4.77, "highest_plasma_frequency_eV": 4.88, "resistivity_times_mean_free_path_along_best_axis_1e-16_ohm_m2": 8.05, "resistivity_times_mean_free_path_along_worst_axis_1e-16_ohm_m2": 8.76}, "ground_state": {"method": "r²SCAN", "program": "dft", "energy_above_hull_meV_per_atom": 103, "magnetic_order": "none"}, "notes_on_the_results": {"notes": ["The plasma frequency is 4.88 eV in the ab plane and 4.77 along c, with a root mean square of 4.84. On their own k-mesh, these sums have 1.04 states per eV and atom at the Fermi level.", "The resistivity times λ is 8.05 × 10⁻¹⁶ Ω m² in the ab plane and 8.76 along c, with a harmonic mean of 8.27."]}, "run_times": {"this_property": ["r²SCAN single point with band energies, 3 runs (4 atoms, 720 k-points): from 10 s (bands at 126 k-points) to 27 s (bands at 320 k-points) on 4 vCPUs (Intel Xeon), summing to 49 s.", "BoltzTraP2, band interpolation and Boltzmann transport, 2 runs (4 atoms, 4 bands): 5 s (126 irreducible k-points) and 5 s (312 irreducible k-points) on 4 vCPUs (AMD EPYC).", "Together these used 3.9 vCPU-minutes."]}}